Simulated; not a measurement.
{"formula": "Cu3(OH)2F4", "space_group": "P2_1/c", "property": "relaxed structure and formation energy", "method": {"name": "r²SCAN", "program": "dft", "known_error": "On oxides and halides in our tests, it missed measured formation enthalpies by 0.07 eV per atom and volumes by 1% on average. Its competing phases and elements may have used any of our builds. Put on one zero, their energies agreed within 0.13 meV per atom in nine of ten, but about one magnetic run in fifty ended in another state."}, "notes": ["The hull is built from a list of measured and predicted phases of these elements, in the same method. Most of those were relaxed by a learned potential and then loosely by DFT, which in a few left the potential's cell as it was.", "In our tests the cohesive energies of 22 transition metals missed by 0.4 eV per atom on average, and a compound carries its elements' errors in proportion.", "A label such as Cu1 counts that element's sites, in the structure's order.", "The formation energy is relative to fcc Cu, O₂ molecules, H₂ molecules and F₂ molecules.", "Our list of phases has no other structure of this formula, so none was compared.", "r²SCAN can choose the wrong magnetic order, or give one to a crystal that really has none."], "caution": "Some of these results are doubtful; see the notes after them.", "structure": {"cell": {"a": 5.537, "b": 4.802, "c": 9.802, "beta": 121.45}, "sites": [["Cu", "2a", 0, 0, 0], ["Cu", "4e", 0.3372, 0.0466, 0.8251], ["O", "4e", 0.3309, 0.1669, 0.0147], ["H", "4e", 0.3349, 0.1366, 0.5451], ["F", "4e", 0.045, 0.2021, 0.1823], ["F", "4e", 0.3275, 0.6362, 0.1501]], "relaxed_in": "r²SCAN", "before_relaxation": {"source": "a measured one from the Crystallography Open Database", "space_group": "P2_1/c", "cell": {"a": 5.501, "b": 4.766, "c": 9.908, "beta": 121.42}, "sites": [["Cu", "2a", 0, 0, 0], ["Cu", "4e", 0.3325, 0.038, 0.8239], ["O", "4e", 0.3323, 0.1745, 0.0126], ["H", "4e", 0.318, 0.156, 0.529], ["F", "4e", 0.0363, 0.2116, 0.1783], ["F", "4e", 0.3248, 0.6562, 0.1532]]}}, "values": {"formation_energy_eV_per_atom": -1.456, "energy_above_hull_meV_per_atom": 0, "cohesive_energy_eV_per_atom": 3.78, "band_gap_eV": 1.42, "gap_is_direct": true, "least_direct_gap_eV": 1.42, "density_g_per_cm3": 4.49, "volume_Å3_per_atom": 10.11, "magnetic_order": "ferrimagnetic", "kind_of_order_is_decided_in_this_method": false, "net_moment_μB_per_formula_unit": 1.0, "dimensions_of_bonding": 3, "is_polar": false, "nearest_neighbours_Å": {"O–H": 0.99, "H–F": 1.68, "Cu–F": 1.9}, "neighbours": {"Cu1": "4 F (2 at 1.93 and 2 at 2.39 Å) and 2 O at 1.93 Å [CuF₄O₂ octahedron, uneven bonds, angles 83 to 97°]", "Cu2": "4 F (2 at 1.90 to 1.92 and 2 at 2.31 to 2.40 Å) and 2 O at 1.96 and 1.97 Å [CuF₄O₂ octahedron, uneven bonds, angles 74 to 102°]", "O": "1 H at 0.99 Å and 3 Cu (1 at 1.93, 1 at 1.96 and 1 at 1.97 Å)", "H": "1 O at 0.99 Å, facing 1 F at 1.68 Å (O–H···F 158°)", "F1": "3 Cu (1 at 1.92, 1 at 1.93 and 1 at 2.40 Å, the nearest two 130° apart)", "F2": "1 H at 1.68 Å (bonded to another atom) and 3 Cu (1 at 1.90, 1 at 2.31 and 1 at 2.39 Å)"}, "shortest_distances_of_other_pairs_Å": {"Cu–Cu": 2.96}, "lowest_mixture_of_other_formulas": [{"formula": "Cu(OH)F", "space_group": "P2_1/c", "share_of_atoms": 0.727, "formation_energy_eV_per_atom": -1.308, "structure_is_from": "the Materials Project"}, {"formula": "CuF2", "space_group": "P2_1/c", "share_of_atoms": 0.273, "formation_energy_eV_per_atom": -1.833, "structure_is_from": "the Materials Project"}], "energy_above_that_mixture_meV_per_atom": -5}, "measured": ["Measured at an unlisted temperature: a = 5.501 Å, b = 4.766 Å, c = 9.908 Å and β = 121.42° (Zeitschrift für Kristallographie 218, 351, 2003; COD 8103810). The relaxed volume is 0.3% larger. In the measured cell, the relaxed fractional coordinates put every atom but H within 0.11 Å of its measured place, and every H within 0.17 Å. A measured place of H is often rough, above all where it was found with X-rays, which hardly see H and put it too near the atom that it is bonded to.", "Measured: volume 10.08 Å³/atom (diffraction)."], "notes_on_the_results": {"notes": ["DFT reaches this structure both by itself and after a learned potential has taken the relaxation's first steps. No distortion of lower symmetry was looked for, except any that an order of spins or orbitals brings, so the crystal may be unstable against one.", "Through its 2 O and 4 F, Cu1 shares edges with 4 Cu, and corners with 4 Cu (Cu–F–Cu 123 to 130°). Through its 2 O and 4 F, Cu2 shares edges with 3 Cu, and corners with 6 Cu (Cu–F–Cu 123 to 137°).", "The magnetic order is undecided, since the lowest states are too close to rank with confidence.", "The band gap is direct, at Γ. Both edges of the gap belong to the minority spin.", "Without a U, the gap in r²SCAN of a compound with moments on an open d shell can be several times too narrow."]}, "run_times": {"relaxation_and_ground_state": ["The learned potential PET-MAD, first guess at the structure, which DFT may not use (22 atoms): 10 s on 4 vCPUs (AMD EPYC).", "r²SCAN single point, 9 runs (22 atoms): from 12 s (48 k-points, light settings) to 25 s (48 k-points, spin-polarised, light settings) on 4 vCPUs (AMD EPYC), summing to 2.8 min.", "r²SCAN single point, 22 runs (spin-polarised): from 7 s (22 atoms, 48 k-points, light settings) to 57 s (44 atoms, 96 k-points) on 16 vCPUs (AMD EPYC), summing to 5.6 min.", "r²SCAN relaxation, 5 runs (spin-polarised): from 11 s to 27 s (both of those: 44 atoms, 24 k-points, 5 steps) on 16 vCPUs (AMD EPYC), summing to 76 s.", "r²SCAN single point with band energies, 2 runs (22 atoms, 192 k-points, spin-polarised): 18 s (bands at 5 k-points) and 33 s (bands at 112 k-points) on 16 vCPUs (AMD EPYC).", "Together these used 2.3 vCPU-hours."]}}